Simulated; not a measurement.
{"formula": "CsRbHgBr4", "space_group": "P2_1/m", "property": "electric field gradients and quadrupole couplings", "method": {"name": "r²SCAN+rVV10", "program": "dft", "known_error": "These runs use's own PAW data, which differ from the ground state's."}, "notes": ["The gradients are for atoms at rest. Vzz is the tensor's principal value of largest size. A coupling is the size of eQVzz/h, for the isotope's tabulated quadrupole moment Q (Stone, IAEA, INDC(NDS)-0833, 2021). A site's number counts its element's sites in the structure's order.", "Spin–orbit coupling is left out, which can move the gradients at and beside Hg. In our tests it moved some heavy elements' by next to nothing, and Bi's in Bi₂Se₃ by over half.", "We haven't compared a gradient at Hg with measurement, so the known error doesn't cover it.", "The remaining notes are on the crystal's structure and ground state.", "The gap of a halide in r²SCAN+rVV10 is typically 25 to 35% too narrow, by our tests."], "caution": "Some of these results are doubtful; see the notes after them.", "values": {"sites": {"Cs": {"Vzz_1e21_V_per_m2": -2.84, "asymmetry": 0.93, "isotope": "133Cs", "quadrupole_coupling_size_MHz": 0.236, "highest_NQR_line_MHz": 0.046}, "Rb": {"Vzz_1e21_V_per_m2": -2.95, "asymmetry": 0.41, "isotope": "87Rb", "quadrupole_coupling_size_MHz": 9.51, "highest_NQR_line_MHz": 4.89}, "Hg": {"Vzz_1e21_V_per_m2": -6.3, "asymmetry": 0.39, "Vzz_axis": "towards a neighbouring Br", "isotope": "201Hg", "quadrupole_coupling_size_MHz": 59.0, "highest_NQR_line_MHz": 30.2}, "Br1": {"Vzz_1e21_V_per_m2": 33.8, "asymmetry": 0.09, "isotope": "79Br", "quadrupole_coupling_size_MHz": 252, "highest_NQR_line_MHz": 126}, "Br2": {"Vzz_1e21_V_per_m2": 27.4, "asymmetry": 0.01, "isotope": "79Br", "quadrupole_coupling_size_MHz": 204, "highest_NQR_line_MHz": 102}, "Br3": {"Vzz_1e21_V_per_m2": 27.7, "asymmetry": 0.11, "isotope": "79Br", "quadrupole_coupling_size_MHz": 207, "highest_NQR_line_MHz": 104}}}, "structure": {"cell": {"a": 7.048, "b": 7.673, "c": 10.414, "beta": 111.94}, "sites": [["Cs", "2e", 0.2076, 0.25, 0.4144], ["Rb", "2e", 0.3057, 0.25, 0.9628], ["Hg", "2e", 0.6949, 0.25, 0.7863], ["Br", "2e", 0.9167, 0.25, 0.6369], ["Br", "2e", 0.8821, 0.25, 0.059], ["Br", "4f", 0.4447, 0.519, 0.7305]], "relaxed_in": "r²SCAN+rVV10", "starting_structure": "a calculated one from the Alexandria database"}, "ground_state": {"method": "r²SCAN+rVV10", "program": "dft", "energy_above_hull_meV_per_atom": 7, "magnetic_order": "none"}, "notes_on_the_results": {"notes": ["Where the asymmetry is near 1, Vzz's sign and axis say little."]}, "run_times": {"this_property": ["r²SCAN+rVV10 single point with electric field gradients (14 atoms, 72 k-points): 54 s on 4 vCPUs (Intel Xeon)."]}}